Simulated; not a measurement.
{"formula": "BaYbCo4O7", "space_group": "Cc", "property": "a calculation that gave no result", "of": {"calculation": "magnetocrystalline anisotropy", "settings": {"functional": "r2SCAN", "self-consistent": true}}, "method": {"name": "magnetocrystalline anisotropy, for the crystal as relaxed in r²SCAN+U (U = 2.3 eV on Co)", "program": "dft"}, "notes": ["The remaining notes are on the crystal's structure and ground state.", "r²SCAN binds trivalent Yb too weakly, by about 0.6 eV for each Yb atom beyond its usual error, and divalent YbCl₂ by 0.4, in our tests against measurement. It also puts Yb's filled 4f levels too high, which narrows the gap of a compound of divalent Yb or closes it.", "Beside the open 4f shell of trivalent Ce, Eu or Yb, the gap in r²SCAN+U usually opens at the 4f levels, and was 4 to 8 times too narrow in our tests on five oxides.", "r²SCAN+U can choose the wrong magnetic order, or give one to a crystal that really has none.", "With a U, an order of the d orbitals can distort a crystal far more than it really does."], "structure": {"cell": {"a": 6.271, "b": 10.84, "c": 10.271, "beta": 90.37}, "sites": [["Ba", "4a", 0, 0.1669, 0], ["Yb", "4a", 0.0065, 0.1668, 0.379], ["Co", "4a", 0.008, 0.4949, 0.4403], ["Co", "4a", 0.2605, 0.0922, 0.6856], ["Co", "4a", 0.2736, 0.4201, 0.1893], ["Co", "4a", 0.4896, 0.1708, 0.187], ["O", "4a", 0.0045, 0.4969, 0.2475], ["O", "4a", 0.0394, 0.0049, 0.7563], ["O", "4a", 0.2662, 0.2613, 0.2737], ["O", "4a", 0.273, 0.2601, 0.7331], ["O", "4a", 0.2819, 0.1034, 0.5067], ["O", "4a", 0.2852, 0.4445, 0.0005], ["O", "4a", 0.4342, 0.1701, 0.0005]], "relaxed_in": "r²SCAN+U (U = 2.3 eV on Co)", "starting_structure": "a measured one from the Crystallography Open Database"}, "ground_state": {"method": "r²SCAN+U", "program": "dft", "energy_above_hull_meV_per_atom": 0, "magnetic_order": "ferrimagnetic"}, "notes_on_the_results": {"notes": ["The anisotropy is not settled, since the spins' response to spin–orbit coupling comes out unstable. An unstable response may be the method's fault, or the calculated collinear order may be no minimum.", "The remaining notes are on the crystal's structure and ground state.", "The crystal's relaxation began in space group P31c with 26 atoms in the primitive cell, and didn't keep that symmetry.", "One structure of this formula that might lie lower, BaYbCo₄O₇ (from the Materials Project, space group Pna2_1, with 52 atoms in its primitive cell), went uncalculated, so the energy above the hull may be too low."]}, "run_times": {"this_calculation": ["r²SCAN single point with force-theorem magnetic anisotropy, stopped by an error, 3 runs (26 atoms, 48 k-points, spin-polarised): 7.2 to 12 min each on 16 vCPUs, summing to 27 min."]}}